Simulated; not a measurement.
{"title": "GeH₃* → GeH* + H₂(g), at two bonded surface atoms (Ge–GeH₃ and Ge–H) on otherwise H-covered Si(110)", "sort": "elimination from an adsorbed fragment", "process": "epitaxy on Si from the vapour, or its doping, pretreatment or contamination", "equation": "GeH₃* → GeH* + H₂(g)", "surface": "H-covered Si(110): unreconstructed. Each dangling bond bears H, except at the reacting site. The site is two bonded surface atoms (Ge and Ge), of which the first bears GeH₃ and the second H. In the equation, * marks a group on the surface.", "series": [{"series": "elimination from an adsorbed fragment, as the reaction changes (crystal: Si; face: (110); cover of the other sites: H; site: two bonded surface atoms; site's atoms: Ge and Ge)", "what_changes": "the reaction", "here": "GeH₃* → GeH* + H₂(g), at two bonded surface atoms (Ge–GeH₃ and Ge–H)"}, {"series": "elimination from an adsorbed fragment, as the face changes (reaction: GeH₃* → GeH* + H₂(g); crystal: Si; cover of the other sites: H; site's atoms: Ge and Ge)", "what_changes": "the face", "here": "(110), at two bonded surface atoms (Ge–GeH₃ and Ge–H)"}, {"series": "elimination from an adsorbed fragment, as the site's atoms change (reaction: GeH₃* → GeH* + H₂(g); crystal: Si; face: (110); cover of the other sites: H; site: two bonded surface atoms)", "what_changes": "the site's atoms", "here": "at two bonded surface atoms (Ge–GeH₃ and Ge–H)"}], "method": {"slab": "The slab has 5 atomic layers, and was built at the bulk's r²SCAN+rVV10 lattice constants. Its lowest layer is held, as is the underside's ending of H. The top's reconstruction and cover were chosen, and weren't tested against others. For this record DFT relaxed all but the 24 held atoms of the slab's 87 (Ge₃Si₅₈H₂₆), in a periodic cell of 11.53 by 10.87 Å at 90° (1.25 nm²) that is 25 Å high.", "dft": "Plane-wave PAW DFT in our DFT code, with a cutoff of 510 eV (around which the plane waves fade out), a 2×2 mesh of k-points shifted from Γ by 0.5 and 0.5 of a step, Gaussian smearing of 0.02 eV and a dipole correction. Each gas is one molecule in a box, at the same cutoff. Structures were converged on r²SCAN+rVV10's own forces, to 0.03 eV/Å unless a doubt says otherwise, by our optimiser, in which a learned potential only chooses the next point. Each energy is then a single point with a search for lower electronic states, magnetic ones included. The values in HSE06-D3(BJ), rev-vdW-DF2, RPBE and ωB97M-V are such single points on r²SCAN+rVV10's structures, and not those methods' own minima or saddles. RPBE has no dispersion term, so can put a state that dispersion binds, as it does a large adsorbed molecule, far too high.", "search": "Paths were searched with the potential PET-MAD (PET-MAD-S 1.6, learned from r²SCAN without spin), with D3(BJ) added. From 3 choices of reacting atoms it relaxed 112 poses with the bonds half made, tried to climb from 18 of them to saddles, and drove the bonds from 10 other starts, and found 19 paths, repeats included. 6 of the lowest paths were then tried in DFT. The record gives one that runs downhill from the gas if there is one, and otherwise the lowest, preferring those without side reactions. Each saddle has a negative curvature in DFT, and was followed down on both sides. A lower path, or another reaction altogether, may exist.", "clusters": "A value “on a cluster” is the slab's in ωB97M-V, plus the named method's less ωB97M-V's on H16Ge3Si4, which is cut from each structure around the reacting atoms, with H on its 10 cut bonds. A gas is its own cluster. Those runs are our DFT code's, all-electron and scalar-relativistic, with the functionals in x2c-TZVPPall with added diffuse functions, and with no counterpoise correction. CCSD(T) is on restricted Hartree–Fock orbitals, with a frozen core and frozen natural orbitals, in x2c-TZVPPall, and MP2 adds the step to x2c-QZVPPall with diffuse functions, without extrapolating. Whatever the cluster leaves out, such as most of a molecule's binding by dispersion, stays the hybrid's. As a test of the cut, the change from r²SCAN+rVV10 to ωB97M-V in the barrier differs by 0.02 eV between cluster and slab, or 1% of that value.", "zero_point_terms": "They are harmonic, from the vibrations of 5 atoms at and around the reacting bonds, with all the others held. Each is for r²SCAN+rVV10's own states, and needn't suit a method whose value is between others.", "warnings": "The optimiser's points go through the program's interface for dynamics, which can warn of a trajectory's energy whenever the search jumps to an unrelated structure. A real change of electronic state at a given structure shows against its single point, and is then listed as a doubt."}, "known_errors": ["This sort of step hasn't been checked against measurements. Where 17 of our saddles' energies from the gas were set against experiments, mostly for small molecules on silicon and metals, r²SCAN+rVV10 was off by 0.38 eV on average (70% of their mean size), and too low in 16. On the same structures the error was 0.30 eV (55%) in rev-vdW-DF2, 0.28 eV (51%) in RPBE.", "In 94 random steps of this kind, a second search with two to four times the tries found a path more than 0.1 eV lower, or one with no barrier, in 6, where barriers averaged 1.0 eV. Six slower ones hadn't ended, and neither search can find a mechanism that wasn't among its routes.", "On our structures, mostly of non-metals, VASP's single points repeated 133 of r²SCAN+rVV10's barriers to 0.008 eV on average (1% of their mean size), and 159 reaction energies to 0.012 eV (1%). A finer k-mesh moved such values by under 0.01 eV on average (under 1%), and by 0.17 eV at most.", "Energies are electronic ones, extrapolated to no smearing, with no zero-point, thermal or entropy terms and no spin–orbit coupling. They hold for this slab and coverage, and the slab's size wasn't varied for this case."], "doubts": ["Some of these results are doubtful; see the notes after them."], "reacting_bonds": {"site_and_mechanism": "the group's H leaves with one of its own H atoms", "bonds_to_form": ["H87–H85"], "bonds_to_break": ["Ge84–H87", "Ge84–H85"]}, "outcome": "One saddle was found on the path.", "values": [{"quantity": "barrier", "definition": "The energy of the saddle less that of the surface before the step. The path itself starts 1.51 eV above the latter, and no barrier between those two was calculated.", "eV": {"r²SCAN+rVV10": 1.75, "CCSD(T) on a cluster": 1.93, "HSE06-D3(BJ)": 1.79, "rev-vdW-DF2": 1.56, "RPBE": 1.61, "ωB97M-V": 1.89}, "agreement": "The slab's 4 methods with dispersion span 0.33 eV, or 19% of r²SCAN+rVV10's value.", "zero_point_term_to_add_eV": {"r²SCAN+rVV10": -0.12}}, {"quantity": "reverse barrier", "definition": "The energy of the saddle less that of the path's end.", "eV": {"r²SCAN+rVV10": 0.29, "CCSD(T) on a cluster": 0.46, "HSE06-D3(BJ)": 0.39, "rev-vdW-DF2": 0.37, "RPBE": 0.42, "ωB97M-V": 0.46}, "agreement": "The slab's 4 methods with dispersion span 0.17 eV, or 59% of r²SCAN+rVV10's value.", "zero_point_term_to_add_eV": {"r²SCAN+rVV10": -0.04}}, {"quantity": "reaction energy", "definition": "The energy of the products apart less that of the surface before the step. It's negative where the step releases energy. The surface after was relaxed from this path's end, and may not be in its lowest form.", "eV": {"r²SCAN+rVV10": 1.56, "CCSD(T) on a cluster": 1.58, "HSE06-D3(BJ)": 1.56, "rev-vdW-DF2": 1.22, "RPBE": 1.12, "ωB97M-V": 1.59}, "agreement": "The slab's 4 methods with dispersion agree on the sign, and span 0.37 eV, or 24% of r²SCAN+rVV10's value. RPBE, without dispersion, has the same sign as r²SCAN+rVV10.", "zero_point_term_to_add_eV": {"r²SCAN+rVV10": -0.17}}, {"quantity": "reaction energy to the lowest product found", "definition": "The same equation's energy, to the lowest product of a separate search over sites and conformers, which a learned potential proposed and DFT relaxed. No path to that product was calculated. This case's series take this value. Its route or site, before it relaxed: the group's H leaves with one of its own H atoms. In it Ge84 is bonded to H87, H79 and Ge5.", "eV": {"r²SCAN+rVV10": 1.3, "HSE06-D3(BJ)": 1.27, "rev-vdW-DF2": 0.97, "RPBE": 0.92, "ωB97M-V": 1.36}, "agreement": "The slab's 4 methods with dispersion agree on the sign, and span 0.39 eV, or 30% of r²SCAN+rVV10's value. RPBE, without dispersion, has the same sign as r²SCAN+rVV10."}, {"quantity": "reaction energy before anything leaves", "definition": "The energy of the path's end less that of the surface before the step.", "eV": {"r²SCAN+rVV10": 1.46, "CCSD(T) on a cluster": 1.47, "HSE06-D3(BJ)": 1.4, "rev-vdW-DF2": 1.18, "RPBE": 1.2, "ωB97M-V": 1.42}, "agreement": "The slab's 4 methods with dispersion agree on the sign, and span 0.28 eV, or 19% of r²SCAN+rVV10's value. RPBE, without dispersion, has the same sign as r²SCAN+rVV10.", "zero_point_term_to_add_eV": {"r²SCAN+rVV10": -0.07}}, {"quantity": "desorption energy of what leaves", "definition": "The energy of the products apart less that of the path's end. It includes the surface's relaxation afterwards, and no barrier to it was searched for.", "eV": {"r²SCAN+rVV10": 0.11, "CCSD(T) on a cluster": 0.11, "HSE06-D3(BJ)": 0.16, "rev-vdW-DF2": 0.04, "RPBE": -0.07, "ωB97M-V": 0.16}, "agreement": "The slab's 4 methods with dispersion agree on the sign, and span 0.12 eV, or 109% of r²SCAN+rVV10's value. RPBE, without dispersion, has the opposite sign to r²SCAN+rVV10.", "zero_point_term_to_add_eV": {"r²SCAN+rVV10": -0.1}}], "rate_constants": {"about": "log₁₀ of rates in s⁻¹ over one saddle at one site, by harmonic transition-state theory. Each takes its method's energies, and r²SCAN+rVV10's quantum vibrations of the atoms that the zero-point terms cover, with those under 50 cm⁻¹ raised to that. The spread is that of the methods with dispersion. It isn't the whole error, since tunnelling, other paths, anharmonic motion and the other atoms' entropy are left out. None is given where a barrier is too low for the theory, or from a molecule that the method binds by under 3kT. They haven't been checked against measurements, and aren't rates of growth or etching.", "tables": [{"of": "From the surface before the step over the saddle.", "rates": [{"celsius": 400, "log10_per_second": {"r²SCAN+rVV10": 0.8, "CCSD(T) on a cluster": -0.5, "HSE06-D3(BJ)": 0.5, "rev-vdW-DF2": 2.3, "RPBE": 1.9, "ωB97M-V": -0.2}, "spread_in_decades": 2.8}, {"celsius": 600, "log10_per_second": {"r²SCAN+rVV10": 3.7, "CCSD(T) on a cluster": 2.7, "HSE06-D3(BJ)": 3.5, "rev-vdW-DF2": 4.8, "RPBE": 4.5, "ωB97M-V": 2.9}, "spread_in_decades": 2.1}, {"celsius": 800, "log10_per_second": {"r²SCAN+rVV10": 5.5, "CCSD(T) on a cluster": 4.7, "HSE06-D3(BJ)": 5.3, "rev-vdW-DF2": 6.4, "RPBE": 6.2, "ωB97M-V": 4.9}, "spread_in_decades": 1.7}, {"celsius": 1000, "log10_per_second": {"r²SCAN+rVV10": 6.8, "CCSD(T) on a cluster": 6.1, "HSE06-D3(BJ)": 6.6, "rev-vdW-DF2": 7.5, "RPBE": 7.3, "ωB97M-V": 6.2}, "spread_in_decades": 1.4}]}]}, "notes": ["Ge84–H87 parted between intermediate 1 and the path's end, along a rough scan that rose by 0.06 eV at most and stayed below the highest saddle.", "Where two minima follow each other on the path, the saddle between them wasn't located. They can differ in conformation or in bonding."], "states": {"about": "All of these are r²SCAN+rVV10's, unless a key names another method. An atom's number is its place in the cell, and a bonded neighbour is any atom within about 1.3 times the sum of the covalent radii, which at a saddle can be a mere contact. Energies count from the surface before the step, with any arriving gas far away. An imaginary wavenumber is from DFT's curvature along a direction that the optimiser's model gave, so its size is a lower limit. Stiff vibrations are the harmonic ones above 1300 cm⁻¹, of the atoms around the reacting bonds alone. Bader's charges are left out where their basins were doubtful, and on a slab with covalent bonds between like atoms, where their signs can mislead. Löwdin's are on another scale, and are too positive by the electrons that their orbitals miss, as their mean shows. A slab's gap and edges are those of the whole thin slab at its k-points, surface states and underside included, so they aren't the material's own. Those points omit Γ, so they can overstate even the slab's gap, and serve only to compare states. Where a molecule has no bound empty level, its LUMO is a state of its box. The dipole is the whole cell's, and is positive where its positive end is on top.", "in_order": [{"state": "the surface before the step", "is": "a minimum", "energy_eV": 0.0, "lengths_Å": {"H87–H85": 2.48, "Ge84–H87": 1.53, "Ge84–H85": 1.52}, "stiff_vibrations_per_cm": [2112, 2125, 2159], "bonded_neighbours_Å": {"Ge84": "H85 1.52, H87 1.53, H86 1.53, Ge5 2.43", "H85": "Ge84 1.52", "H87": "Ge84 1.53"}, "loewdin_charges_e": {"Ge84": 0.27, "H85": -0.04, "H87": -0.03, "mean of all atoms": 0.04}, "gap_eV": {"r²SCAN+rVV10": 2.04, "HSE06-D3(BJ)": 2.48}, "band_edges_from_the_vacuum_eV": {"r²SCAN+rVV10": {"highest_filled": -5.29, "lowest_empty": -3.25}, "HSE06-D3(BJ)": {"highest_filled": -5.52, "lowest_empty": -3.04}}, "dipole_e_Å": -0.01}, {"state": "the path's start", "is": "a minimum", "energy_eV": 1.51, "lengths_Å": {"H87–H85": 2.07, "Ge84–H87": 1.58, "Ge84–H85": 1.85}, "other_bonds_since_the_reactants": "Ge5–H85 formed"}, {"state": "the saddle", "is": "a saddle", "energy_eV": 1.75, "lengths_Å": {"H87–H85": 1.18, "Ge84–H87": 1.65, "Ge84–H85": 1.75}, "angles_deg": {"Ge84–H87–H85": 75, "Ge84–H85–H87": 65}, "imaginary_wavenumber_per_cm": 935, "stiff_vibrations_per_cm": [1502, 1757, 1902], "bonded_neighbours_Å": {"Ge84": "H86 1.58, H87 1.65, H85 1.75, Ge5 2.63", "H85": "Ge84 1.75, Ge5 1.92", "H87": "Ge84 1.65"}, "loewdin_charges_e": {"Ge84": 0.06, "H85": 0.11, "H87": 0.0, "mean of all atoms": 0.04}, "gap_eV": {"r²SCAN+rVV10": 2.03, "HSE06-D3(BJ)": 2.46}, "dipole_e_Å": -0.05, "other_bonds_since_the_reactants": "Ge5–H85 formed"}, {"state": "intermediate 1", "is": "a minimum", "energy_eV": 1.45, "lengths_Å": {"H87–H85": 0.79, "Ge84–H87": 1.92, "Ge84–H85": 2.02}}, {"state": "the path's end", "is": "a minimum", "energy_eV": 1.46, "lengths_Å": {"H87–H85": 0.77, "Ge84–H87": 2.09, "Ge84–H85": 2.17}, "stiff_vibrations_per_cm": [1935, 3964], "bonded_neighbours_Å": {"Ge84": "H86 1.58, Ge5 2.46", "H85": "H87 0.77", "H87": "H85 0.77"}, "loewdin_charges_e": {"Ge84": 0.12, "H85": 0.11, "H87": 0.09, "mean of all atoms": 0.04}, "gap_eV": {"r²SCAN+rVV10": 1.99, "HSE06-D3(BJ)": 2.42}, "dipole_e_Å": 0.1}, {"state": "the surface after the step", "is": "a minimum", "stiff_vibrations_per_cm": [1924], "bonded_neighbours_Å": {"Ge84": "H86 1.58, Ge5 2.40, Ge2 3.01"}, "loewdin_charges_e": {"Ge84": 0.14, "mean of all atoms": 0.04}, "gap_eV": {"r²SCAN+rVV10": 1.79, "HSE06-D3(BJ)": 2.25}, "band_edges_from_the_vacuum_eV": {"r²SCAN+rVV10": {"highest_filled": -5.34, "lowest_empty": -3.55}, "HSE06-D3(BJ)": {"highest_filled": -5.54, "lowest_empty": -3.29}}, "dipole_e_Å": -0.05, "other_bonds_since_the_reactants": "Ge2–Ge84 formed"}, {"state": "the leaving gas", "is": "a molecule of H₂", "lengths_Å": {"H87–H85": 0.74}, "stiff_vibrations_per_cm": [4428], "bonded_neighbours_Å": {"H85": "H87 0.74", "H87": "H85 0.74"}, "loewdin_charges_e": {"H85": 0.04, "H87": 0.04, "mean of all atoms": 0.04}, "homo_lumo_gap_eV": {"r²SCAN+rVV10": 10.91, "HSE06-D3(BJ)": 11.49}}]}, "structures": {"about": "Positions in Å of the reacting groups and the atoms that hold them, with the vacuum along +z. The slab is periodic in its plane, so two bonded atoms may be printed a cell apart. The minima and saddles are r²SCAN+rVV10's.", "the path's start": "Ge5 5.79 2.67 14.88; Ge84 5.77 3.10 17.62; H85 5.73 3.91 15.96; H86 4.34 3.76 17.65; H87 6.53 4.48 17.78", "the saddle": "Ge5 5.79 2.71 14.96; Ge84 5.81 3.35 17.51; H85 5.74 4.29 16.03; H86 4.24 3.51 17.46; H87 5.94 4.91 17.01", "the path's end": "Ge5 5.83 2.76 15.01; Ge84 5.34 3.01 17.41; H85 6.17 5.01 17.47; H86 4.16 4.03 17.20; H87 6.50 4.63 18.05"}, "notes_on_the_results": {"doubts": ["As relaxed, the path's start differs from the surface as it was built and described: it has gained 1 Ge–H bond.", "The path's start lies 1.51 eV above the surface before the step. No path up to it was converged, so a higher saddle may lie there."]}, "run_times": ["relaxations with the learned potential PET-MAD and D3(BJ) (87 atoms): 14 s on 8 vCPUs (AMD EPYC).", "search for the step's paths with the learned potential PET-MAD and D3(BJ) (87 atoms): 728 s on 16 vCPUs (AMD EPYC).", "r²SCAN+rVV10 relaxation in our DFT code, with the learned potential PET-MAD choosing the steps, 5 runs (85 to 87 atoms): 29 to 51 s each on 16 vCPUs (AMD EPYC, Intel Xeon).", "r²SCAN+rVV10 single point in our DFT code, with a search for lower electronic states, 10 runs (85 to 87 atoms): 51 to 287 s each on 16 vCPUs (AMD EPYC, Intel Xeon).", "r²SCAN+rVV10 search for saddles and their ends in our DFT code, with the learned potential PET-MAD choosing the steps (87 atoms): 924 s on 16 vCPUs (AMD EPYC).", "search for the lowest product with the learned potential PET-MAD and D3(BJ) (87 atoms): 141 s on 16 vCPUs (AMD EPYC).", "r²SCAN+rVV10 relaxation of a molecule in our DFT code, with the learned potential PET-MAD choosing the steps (2 atoms): 24 s on 8 vCPUs (AMD EPYC).", "r²SCAN+rVV10 single point of a molecule in our DFT code, with a search for lower electronic states (2 atoms): 21 s on 8 vCPUs (AMD EPYC).", "rev-vdW-DF2 single point in our DFT code, with a search for lower electronic states, 2 runs (85 to 87 atoms): 39 to 50 s each on 16 vCPUs (AMD EPYC).", "RPBE single point in our DFT code, with a search for lower electronic states, 2 runs (85 to 87 atoms): 37 to 42 s each on 16 vCPUs (AMD EPYC).", "HSE06-D3(BJ) single point in our DFT code, with a search for lower electronic states, 2 runs (85 to 87 atoms): 18 to 20 s each on one H100.", "ωB97M-V single point in our DFT code, with a search for lower electronic states (85 atoms): 51 s on one H100.", "rev-vdW-DF2 single point of a molecule in our DFT code, with a search for lower electronic states (2 atoms): 16 s on 8 vCPUs (AMD EPYC).", "RPBE single point of a molecule in our DFT code, with a search for lower electronic states (2 atoms): 8 s on 8 vCPUs (AMD EPYC).", "HSE06-D3(BJ) single point of a molecule in our DFT code, with a search for lower electronic states (2 atoms): 12 s on 8 vCPUs (AMD EPYC).", "ωB97M-V single point of a molecule in our DFT code, with a search for lower electronic states (2 atoms): 34 s on 8 vCPUs (AMD EPYC).", "ωB97M-V single point in our DFT code, with a search for lower electronic states (87 atoms): 38 s on one H200.", "rev-vdW-DF2 single points on 3 structures in our DFT code, with a search for lower electronic states (87 atoms): 182 s on 16 vCPUs (AMD EPYC).", "RPBE single points on 3 structures in our DFT code, with a search for lower electronic states (87 atoms): 130 s on 16 vCPUs (AMD EPYC).", "HSE06-D3(BJ) single points on 3 structures in our DFT code, with a search for lower electronic states (87 atoms): 43 s on one H100.", "ωB97M-V single points on 3 structures in our DFT code, with a search for lower electronic states (87 atoms): 111 s on one H200.", "r²SCAN+rVV10 force constants by finite differences in our DFT code, 4 runs (85 to 87 atoms): 232 to 315 s each on 16 vCPUs (AMD EPYC, Intel Xeon).", "r²SCAN+rVV10 force constants by finite differences in our DFT code (2 atoms): 32 s on 8 vCPUs (AMD EPYC).", "single points of a molecule or a capped cluster in HSE06-D3(BJ), ωB97M-V, r²SCAN+rVV10, in a triple-zeta basis, in our DFT code, 5 runs (2 to 23 atoms): 5 to 43 s each on 8 vCPUs (AMD EPYC).", "CCSD(T) of a molecule or a capped cluster in a triple-zeta basis, with MP2 in a quadruple-zeta one, in our DFT code, 4 runs (21 to 23 atoms): 79 to 105 s each on 32 vCPUs (AMD EPYC).", "CCSD(T) of a molecule or a capped cluster in a triple-zeta basis, with MP2 in a quadruple-zeta one, in our DFT code (2 atoms): 4 s on 8 vCPUs (AMD EPYC)."]}